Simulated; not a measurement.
{"formula": "Mo2Ni", "space_group": "I4/mmm", "property": "plasma frequency and Fermi velocity", "method": {"name": "r²SCAN", "program": "The DFT code and BoltzTraP2 26.3.1", "known_error": "In our tests on 28 metals, its plasma frequencies missed the measured ones by 13% in the median and were mostly too high, most of all in the magnets Fe and FeSn, at 1.7 and 2.6 times the measured."}, "notes": ["BoltzTraP2 interpolated the bands from 1183 irreducible k-points. The sums over the Fermi surface are at 300 K, without spin–orbit coupling. The plasma frequency is Drude's, unscreened. All electrons are taken to have one mean free path λ, which isn't calculated. Correlations that make electrons heavier are left out."], "structure": {"cell": {"a": 2.615, "c": 12.16}, "sites": [["Mo", "4e", 0, 0, 0.3451], ["Ni", "2a", 0, 0, 0]], "relaxed_in": "r²SCAN", "starting_structure": "a calculated one from the Alexandria database"}, "values": {"plasma_frequency_eV": 6.6, "rms_fermi_velocity_1e5_m_per_s": 5.35, "resistivity_times_mean_free_path_1e-16_ohm_m2": 6.68, "lowest_plasma_frequency_eV": 4.72, "highest_plasma_frequency_eV": 7.37, "resistivity_times_mean_free_path_along_best_axis_1e-16_ohm_m2": 5.53, "resistivity_times_mean_free_path_along_worst_axis_1e-16_ohm_m2": 11.4}, "ground_state": {"method": "r²SCAN", "program": "dft", "energy_above_hull_meV_per_atom": 105, "magnetic_order": "none"}, "notes_on_the_results": {"notes": ["The plasma frequency is 7.37 eV in the ab plane and 4.72 along c, with a root mean square of 6.60. On their own k-mesh, these sums have 0.81 states per eV and atom at the Fermi level.", "The resistivity times λ is 5.53 × 10⁻¹⁶ Ω m² in the ab plane and 11.4 along c, with a harmonic mean of 6.68."]}, "run_times": {"this_property": ["r²SCAN single point with band energies, 5 runs (3 atoms, 1,125 k-points): from 5 s (bands at 180 k-points) to 22 s (bands at 1,183 k-points) on 4 vCPUs, summing to 58 s.", "BoltzTraP2, band interpolation and Boltzmann transport, 3 runs (3 atoms, 4 bands): from 11 s (180 irreducible k-points) to 21 s (1,183 irreducible k-points) on 4 vCPUs (AMD EPYC), summing to 44 s.", "Together these used 6.8 vCPU-minutes."]}}